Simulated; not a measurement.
{"title": "A matched pair for the selective deposition of Ru: Ru(cymene)(chd), with SiMe₃(NMe₂) as the inhibitor, on Ru(0001) and on SiOCH", "precursor": "Ru(cymene)(chd) [(1,3-cyclohexadiene)(p-cymene)ruthenium]", "inhibitor": "SiMe₃(NMe₂) [(dimethylamino)trimethylsilane]", "co-reactant": "H₂ [hydrogen]", "series": ["Selective deposition: each precursor, after SiMe₃(NMe₂) [(dimethylamino)trimethylsilane], on two surfaces. The first is bare Ru(0001), and the second is methylated amorphous SiO₂ (a model of SiOCH), with 2.8 Si–CH₃ and 1.4 OH per nm²", "Selective deposition: Ru(cymene)(chd) [(1,3-cyclohexadiene)(p-cymene)ruthenium], after each inhibitor, on two surfaces. The first is bare Ru(0001), and the second is methylated amorphous SiO₂ (a model of SiOCH), with 2.8 Si–CH₃ and 1.4 OH per nm²"], "method": "Plane-wave PAW DFT, on periodic slabs. Learned potentials quenched any glass and proposed the poses and paths, and r²SCAN+rVV10 refined the lowest, so it gives the structures, bond lengths and charges. The other functionals' energies are single points on those structures, with hybrids only where the slab has a gap. A lower pose or path may exist, and only a few sorts of first reaction were searched. On a layer those were up to three sorts at what is left of the surface, and one attack on the inhibitor.", "known_errors": "Such calculations failed our test of whether they predict a measured selectivity. A kinetic rule, which we fixed beforehand, turned their energies into a call of growth on one surface, on the other, or with no selectivity. It was right for 22 of 50 published cases (44%), where always saying “no selectivity” is right for 25. Of the 25 selective cases it got 6 and had 3 backwards, and it called 9 of the other 25 selective. Where all the functionals agreed it was right for 19 of 38. On 24 further cases it got 11, as does that same guess. This tests the slabs, the energies and that rule together, and says nothing of any one energy's accuracy. The simpler comparisons of rates that are given here weren't tested themselves, and neither they nor the methods' agreement should be read as a forecast of whether or where a film grows. Each surface is one small, ideal patch, which is taken to stay as it is. A rate is that of the most reactive site that was found, however scarce, so a face with few such sites can seem as reactive as one with many. Steps, grain boundaries, dirt, later reactions, the precursor's decomposition in the gas and the growth of nuclei are left out, so a ratio of first steps' rates isn't a film's selectivity. This method's transition states missed our check against measurements: r²SCAN+rVV10 put 18 of 19, mostly of small molecules on silicon and metals, lower against the gas than experiments do, and was off by 0.38 eV on average (76% of their mean size, or 3.7 decades in a rate at 250 °C), and rev-vdW-DF2 by 0.30 eV (59%). A second check judged r²SCAN+rVV10's mean errors by pass marks that we fixed beforehand. Its measurements are mostly of small molecules, and its desorptions mostly of weakly bound ones, near 200 K. The 55 free-energy barriers to desorption from metals were 22% off, mostly too high, which passes, but is no better than guessing one value for all (rev-vdW-DF2 was 30% off, mostly too low, and misses). Without Au and Ag r²SCAN+rVV10's error is 32%, which would miss. The 31 on bare oxides and graphite were 18% off, which passes (rev-vdW-DF2 was 29% off, and misses). The 20 prefactors of desorption were 1.5 decades off, mostly too high, which only just passes, but is no better than guessing one value for all. The 16 free-energy barriers to a first reaction on metals were 26% off, mostly too low, which misses (rev-vdW-DF2 was 26% off, mostly too low, and misses). The 14 free-energy barriers to a layer's decomposition on metals were 51% off, mostly too high, which misses, and is no better than guessing one value for all (rev-vdW-DF2 was 50% off, and misses). The worst was four times too high, in a perfect layer that left its fragments no free site, and 3 more layers gave no value. The 10 chances that a precursor reacts at a collision were 4.2 decades off, too high in 8, which misses, and is no better than guessing one value for all (rev-vdW-DF2 was 4.0 decades off, too high in 8, and misses). About half of those references are our estimates from the dose that saturates a face, whereas the calculation is for its best site. The 12 chances that H₂ or CH₄ reacts at a collision with a metal were 1.6 decades off, too high in 12, which passes (rev-vdW-DF2 was 1.0 decades off, too high in 10, and passes). The 43 full layers' densities were 27% off, which misses. On metals the outcome was right for 42 of 43 molecules that react on heating, and 18 of 27 that leave whole, which misses. Another 5 of its slowest cases hadn't ended. No rate was checked for a precursor of Mo, Ru or Hf, on a native oxide, or for any precursor on a layer. The SiOCH slab may not be in its lowest form. ", "definitions": "Energies are electronic ones, in eV, with no zero-point term. A binding energy, a top and a reaction energy count from the surface and the molecule apart, and are negative where they lie lower. A reaction's top is its highest saddle, or what stands in for one, and its products may lie higher still. Its barrier is that top above the whole molecule's bound state, as it's given. No barrier was searched between that state and the gas or a path's start, so the desorption barrier is taken as the binding's size. A reaction's values are those of the site where its path was followed, and its product may lie lower at another. A table of the fastest reaction's rates takes each method's own fastest at each temperature. But on a layer each reaction's way in from the gas was followed too, and gives the top where it's the harder step. A layer's loss counts from the intact layer, with any co-reactant apart. It's that of one of the better-held molecules, so a weaker one may go sooner, and the last ones later. A method that has no value for it is given r²SCAN+rVV10's in the fates. Those and the uptakes are a freshly dosed layer's, before any co-reactant. A star marks what is bound to the surface, and ·H a molecule or ligand that has taken up a hydrogen.", "rates": {"about": "Rates are by transition-state theory, from each named method's energies on r²SCAN+rVV10's structures, with a value for each temperature. The spread is the range of the methods' logarithms. rev-vdW-DF2 and optB88-vdW are close kin, so their agreement shows little. Gases are ideal, with their translation, rigid rotation, symmetry number and spin. Calculated vibrations are r²SCAN+rVV10's harmonic ones, of the whole molecule and of the surface's light atoms that it engages. A small imaginary one counts as real, and any under 50 cm⁻¹ is raised to that. Estimated vibrations come from a rule of ours, which turns a gas's rigid motions into soft vibrations and is fitted to calculated ones, so their prefactors are only typical ones. On 919 calculated states, most of them outside that fit, it misses the free energy's thermal part by 12% on average (about 13-fold in a rate at 280 °C), and by far more with bulky ligands, so it's shifted to match a like calculated state where there is one. For a bulky precursor that is bonded or reacting on an insulator's layer, that shift instead comes from fits of ours to how tightly its structure is held, made on about 4,000 calculated states. With each face left out in turn, they miss those states' thermal part by 5% on average (about threefold in a rate at 250 °C). They're less sure in the most crowded states, and at a top that is no saddle. On a conductor's layer the same fits are used, and are less sure, since they were made on insulators. They're corrected there by half of their mean miss on the clean face, for that precursor or else for others. Every site is taken to cover 0.2 nm², to match the calculated one, to ignore its neighbours and to trap each molecule that strikes it while it's empty. Desorption follows from that by detailed balance. “At once” marks a constant over kT/h, about 10¹³ s⁻¹, where this theory fails and no spread is given. A reaction's rate is how fast an unreacted site is converted for good, if that were its only reaction. A product can fall back until its by-product leaves, or until a further step uses it up, which is assumed to take a second. Only the time that a site spends unreacted is counted, so a rate can exceed that step's. A layer's group that leaves as a molecule counts as lost only once it's in the gas. An H atom that splits off an arriving molecule on a metal is assumed not to return. The rate includes the wait for a molecule, so it can't exceed the collisions, and methods that all reach that limit may still differ on the barrier. Tunnelling, other conformers and a weakly bound molecule's free gliding are left out, so the spread isn't the whole error. These are single steps on an ideal face, and not rates of growth.", "celsius": [150, 250, 350], "pressures_Pa": {"precursor": 10, "inhibitor": 100, "co-reactant": 100}}, "surfaces": {"Ru(0001)": {"is": "bare Ru(0001)", "work_function_eV": {"r²SCAN+rVV10": 5.15}}, "SiOCH": {"is": "methylated amorphous SiO₂ (a model of SiOCH), with 2.8 Si–CH₃ and 1.4 OH per nm²", "note": "This is one patch of 1.5 nm² of one glass, whose sites differ from each other and from other patches'. It has strained small rings, and hollows about 5 Å deep. Its methyls are all on top, where a real low-k film also has them inside, and often pores.", "slab's_band_edges_from_the_vacuum_eV": {"r²SCAN+rVV10": {"highest_filled": -7.73, "lowest_empty": -1.43}, "HSE06-D3(BJ)": {"highest_filled": -8.57, "lowest_empty": -1.24}}}}, "precursor_on_the_clean_surfaces": {"SiOCH": {"cell": "1.45 nm², 109 atoms before the gas, 1×1 k-points and 540 eV", "doubts": ["Some of these results are doubtful; see the notes after them."], "whole_molecule": {"held_by": "no bond or hydrogen bond, going by distances", "shortest_distances_Å": {"its Ru to the face's H": 2.81}, "bader_charge_of_the_bound_molecule_e": 0.04, "binding_energy_eV": {"r²SCAN+rVV10": -0.93, "rev-vdW-DF2": -0.79, "optB88-vdW": -1.23, "HSE06-D3(BJ)": -1.02, "ωB97M-V": -1.08, "spread": "0.44 eV (47%)"}, "vibrations": "calculated", "desorption": {"log10_prefactor_per_second_at_250_C": 19.1, "log10_rate_constant_per_second": {"r²SCAN+rVV10": [9.4, 11.3, 12.5], "rev-vdW-DF2": [11.0, 12.6, "at once"], "optB88-vdW": [5.9, 8.4, 10.1], "HSE06-D3(BJ)": [8.3, 10.4, 11.8], "ωB97M-V": [7.6, 9.8, 11.3], "spread": [5.1, 4.2, null]}}}, "fastest_reaction_by_r²SCAN+rVV10_at_250_C": {"equation": "O–H* + Ru(cymene)(chd) → O–Ru(cymene)(chd·H)*", "doubts": ["Some of these results are doubtful; see the notes after them."], "sort": "addition of the face's O–H to its chd ligand and its Ru", "lengths_at_its_top_Å": {"O–H, parting": 1.87, "H–C, forming": 1.14, "Ru–O, forming": 2.92}, "bader_charge_of_the_gas's_atoms_at_its_end_e": 0.72, "vibrations": "calculated", "log10_prefactor_per_second_at_250_C": 12.0, "notes_on_the_results": {"doubts": ["By r²SCAN+rVV10 at 250 °C its product mostly falls back, so its rate rests on the assumed further step, and would be higher if that is quicker."]}}, "other_reactions": [{"equation": "O–H* + Ru(cymene)(chd) → O–Ru(chd)(cymene·H)*", "notes_on_the_results": {"doubts": ["At 250 °C its product mostly falls back.", "A path with a saddle 0.11 eV lower was passed over, for its poorer product or its other stages."]}}, {"equation": "Ru(cymene)(chd) → Ru(cymene)* + chd", "doubts": ["Some of these results are doubtful; see the notes after them."], "r²SCAN+rVV10": {"reaction_energy_with_the_by_product_in_the_gas_eV": 3.01}, "notes_on_the_results": {"doubts": ["Its saddle is that of one stage of the reaction, and wasn't joined to the reactants and the product, so a higher one may lie on the way."]}}], "notes_on_the_results": {"doubts": ["D3's coefficients for Ru switch near these structures, by a step of about 0.13 eV for each such atom, so HSE06-D3(BJ)'s values are less sure."]}}}, "inhibitor_on_the_clean_surfaces": {"Ru(0001)": {"cell": "1.01 nm², 64 atoms before the gas, 3×3 k-points and 510 eV", "whole_molecule": {"held_by": "1 bond between its N and the face's Ru", "shortest_distances_Å": {"its N to the face's Ru": 2.35}, "its_most_stretched_bond": "Si–N, by 5%", "bader_charge_of_the_bound_molecule_e": 0.03, "binding_energy_eV": {"r²SCAN+rVV10": -1.45, "rev-vdW-DF2": -1.1, "optB88-vdW": -1.15, "spread": "0.35 eV (24%)"}, "vibrations": "calculated", "desorption": {"log10_prefactor_per_second_at_250_C": 18.7, "log10_rate_constant_per_second": {"r²SCAN+rVV10": [1.7, 5.0, 7.2], "rev-vdW-DF2": [5.9, 8.4, 10.0], "optB88-vdW": [5.3, 7.9, 9.6], "spread": [4.2, 3.4, 2.8]}}}, "fastest_reaction_by_r²SCAN+rVV10_at_250_C": {"equation": "SiMe₃(NMe₂) → C₅H₁₄NSi* + H*, by C–H scission", "doubts": ["Some of these results are doubtful; see the notes after them."], "sort": "scission of one of its C–H bonds", "lengths_at_its_top_Å": {"C–H, parting": 1.45}, "bader_charge_of_the_gas's_atoms_at_its_end_e": -0.6, "reaction_energy_eV": {"r²SCAN+rVV10": -2.25, "rev-vdW-DF2": -1.81, "optB88-vdW": -1.68, "spread": "0.57 eV (25%)"}, "vibrations": "calculated", "log10_prefactor_per_second_at_250_C": 12.0, "notes_on_the_results": {"doubts": ["Its reaction energy is that of a lower form of the product, to which no way was calculated."]}}, "other_reactions": [{"equation": "SiMe₃(NMe₂) → SiMe₃* + NMe₂*", "doubts": ["Some of these results are doubtful; see the notes after them."], "r²SCAN+rVV10": {"reaction_energy_eV": -2.14}, "notes_on_the_results": {"doubts": ["No path was found.", "On its path the molecule comes near its periodic image, so the values include that contact.", "Its reaction energy is that of a lower form of the product, to which no way was calculated."]}}]}, "SiOCH": {"cell": "1.45 nm², 109 atoms before the gas, 1×1 k-points and 540 eV", "whole_molecule": {"held_by": "1 hydrogen bond between its N and the face's H", "shortest_distances_Å": {"its N to the face's H": 1.68}, "bader_charge_of_the_bound_molecule_e": 0.08, "binding_energy_eV": {"r²SCAN+rVV10": -0.84, "rev-vdW-DF2": -0.79, "optB88-vdW": -0.98, "HSE06-D3(BJ)": -0.88, "ωB97M-V": -0.82, "spread": "0.19 eV (23%)"}, "vibrations": "calculated", "desorption": {"log10_prefactor_per_second_at_250_C": 18.2, "log10_rate_constant_per_second": {"r²SCAN+rVV10": [9.3, 11.0, 12.2], "rev-vdW-DF2": [9.9, 11.5, 12.6], "optB88-vdW": [7.6, 9.7, 11.0], "HSE06-D3(BJ)": [8.8, 10.6, 11.8], "ωB97M-V": [9.5, 11.2, 12.3], "spread": [2.3, 1.8, 1.6]}}}, "fastest_reaction_by_r²SCAN+rVV10_at_250_C": {"equation": "O–H* + SiMe₃(NMe₂) → O–SiMe₃* + HNMe₂", "sort": "exchange of its NMe₂ with the face's O–H", "lengths_at_its_top_Å": {"O–H, parting": 1.65, "H–N, forming": 1.05, "Si–O, forming": 2.31}, "reaction_energy_with_the_by_product_in_the_gas_eV": {"r²SCAN+rVV10": -1.0, "rev-vdW-DF2": -0.93, "optB88-vdW": -1.06, "HSE06-D3(BJ)": -1.07, "ωB97M-V": -1.02, "spread": "0.14 eV (14%)"}, "desorption_barrier_of_the_by_product_eV": {"r²SCAN+rVV10": 0.41, "rev-vdW-DF2": 0.4, "optB88-vdW": 0.57, "HSE06-D3(BJ)": 0.46, "ωB97M-V": 0.45, "spread": "0.17 eV (41%)"}, "vibrations": "calculated", "log10_prefactor_per_second_at_250_C": 11.9}}}, "inhibitor_layers": {"Ru(0001)": {"form": "a layer of SiC₅H₁₄N from SiMe₃(NMe₂), held by C–Ru and N–Ru bonds (SiMe₃(NMe₂) → SiC₅H₁₄N* + ½ H₂)", "molecules_in_the_cell": 3, "molecules_per_nm2": 1.9, "height_Å": 5.4, "bonds_to_the_face": {"C–Ru": {"for_each_molecule": 3.0, "mean_Å": 2.33}, "N–Ru": {"for_each_molecule": 1.0, "mean_Å": 2.34}}, "share_of_the_face_hidden_from_above": 0.8, "widest_opening_from_above_Å": 1.8, "widest_opening_with_one_missing_Å": 7.6, "energy_of_adding_the_first_eV": {"r²SCAN+rVV10": -1.65, "rev-vdW-DF2": -1.35, "optB88-vdW": -1.29, "spread": "0.36 eV (22%)"}, "loss_by_heat": {"equation": "C₅H₁₄NSi* → CH₂* + C₄H₁₂NSi*", "doubts": ["Only the scission of one of each molecule's Si–C bonds was searched. Its other bonds may part far sooner.", "Some of these results are doubtful; see the notes after them."], "reaction_energy_eV": {"r²SCAN+rVV10": -0.73, "rev-vdW-DF2": -0.68, "optB88-vdW": -0.59, "spread": "0.14 eV (19%)"}, "vibrations": "calculated and estimated", "log10_rate_of_crossing_its_top_per_molecule_per_second": {"r²SCAN+rVV10": [10.1, 10.6, 11.0], "rev-vdW-DF2": [10.3, 10.8, 11.1], "optB88-vdW": [9.4, 10.1, 10.5], "spread": [0.9, 0.7, 0.6]}, "notes_on_the_results": {"doubts": ["By r²SCAN+rVV10 at 250 °C its product mostly falls back, so its rate of crossing is an upper limit on its decomposing by this path.", "Another proposed path, which might be lower, came to nothing in DFT.", "In C₅H₁₄NSi* → CH₂* + C₄H₁₂NSi* nothing was followed to the gas. Its products were reached by no joined path, and may still lie far above their lowest places. So the molecule may decompose nearly as fast as it crosses that top.", "Its reaction energy is that of a lower form of the product, to which no way was calculated."]}}, "loss_by_H₂": {"equation": "C₅H₁₄NSi* + H₂ → SiMe₃(NMe₂) + H*", "doubts": ["Some of these results are doubtful; see the notes after them."], "reaction_energy_with_the_by_product_in_the_gas_eV": {"r²SCAN+rVV10": 0.61, "rev-vdW-DF2": 0.45, "optB88-vdW": 0.54, "spread": "0.16 eV (26%)"}, "vibrations": "calculated", "log10_rate_per_molecule_per_second": {"r²SCAN+rVV10": [-1.6, 2.5, 4.5], "rev-vdW-DF2": [1.6, 3.6, 3.9], "optB88-vdW": [2.0, 3.4, 3.5], "spread": [3.6, 1.1, 1.0]}, "notes_on_the_results": {"doubts": ["Its path passes through a minimum at -1.14 eV in r²SCAN+rVV10, and its rate includes the wait there, with another state's vibrations standing in for that minimum's.", "This is of H₂'s binding. The face has rearranged under the bound molecule, in that 2 of its Ru–C and 1 of its Ru–H bonds parted. The binding includes that, and no barrier to it was searched for.", "This is of H₂'s binding. The bound molecule has a bond far longer than in the gas (H–H, by 31%), so it's only loosely called whole.", "The layer is crowded, in that its weakest molecule gains 0.4 eV less than a lone one in r²SCAN+rVV10. Any one molecule's loss can relieve that, so a fast loss may only thin the layer."]}}}, "SiOCH": {"form": "a layer of SiC₃H₉ from SiMe₃(NMe₂), held by Si–O bonds, in place of some of the face's H (SiMe₃(NMe₂) + H* → SiC₃H₉* + C₂H₇N)", "doubts": ["Some of these results are doubtful; see the notes after them."], "molecules_in_the_cell": 1, "molecules_per_nm2": 0.7, "height_Å": 3.1, "bonds_to_the_face": {"Si–O": {"for_each_molecule": 1.0, "mean_Å": 1.65}}, "share_of_the_face_hidden_from_above": 0.2, "widest_opening_from_above_Å": 10.4, "face's_protons_left_in_the_cell": {"O–H": 1}, "energy_of_adding_the_first_eV": {"r²SCAN+rVV10": -1.0, "rev-vdW-DF2": -0.94, "optB88-vdW": -1.09, "HSE06-D3(BJ)": -1.1, "ωB97M-V": -1.03, "spread": "0.16 eV (16%)"}, "loss_by_H₂": {"equation": "C₃H₉Si* + H₂ → C₃H₁₀Si + H*", "reaction_energy_with_the_by_product_in_the_gas_eV": {"r²SCAN+rVV10": 1.37, "rev-vdW-DF2": 1.31, "optB88-vdW": 1.5, "HSE06-D3(BJ)": 1.38, "ωB97M-V": 1.38, "spread": "0.19 eV (14%)"}, "vibrations": "calculated", "log10_rate_per_molecule_per_second": {"r²SCAN+rVV10": [-27.3, -21.4, -17.4], "rev-vdW-DF2": [-26.5, -20.7, -16.8], "optB88-vdW": [-27.1, -21.2, -17.2], "HSE06-D3(BJ)": [-27.5, -21.5, -17.5], "ωB97M-V": [-28.8, -22.6, -18.4], "spread": [2.3, 1.9, 1.6]}}, "notes_on_the_results": {"doubts": ["The layer that we call full hides 20% of the face, not counting the face's own groups, and has an opening 10.4 Å wide. One more molecule can be added, and only our criterion on its energy stops the layer there."]}}}, "precursor_on_a_full_layer": {"SiOCH": {"cell": "1.45 nm², with 121 atoms in the slab and its layer, 1×1 k-points and a cutoff of 540 eV", "not_searched": ["No attack on the inhibitor was searched, since none of the usual sorts suits it and this precursor.", "The clean face's reaction Ru(cymene)(chd) → Ru(cymene)* + chd wasn't searched here."], "whole_molecule": {"held_by": "no bond or hydrogen bond, going by distances", "shortest_distances_Å": {"its H to the face's Si": 2.98}, "height_of_its_Ru_above_the_undisturbed_layer's_highest_heavy_atom_Å": 0.3, "bader_charge_of_the_bound_molecule_e": 0.01, "binding_energy_eV": {"r²SCAN+rVV10": -0.81, "rev-vdW-DF2": -0.73, "optB88-vdW": -1.12, "HSE06-D3(BJ)": -0.9, "ωB97M-V": -0.95, "spread": "0.39 eV (48%)"}, "vibrations": "estimated", "desorption": {"log10_prefactor_per_second_at_250_C": 18.9, "log10_rate_constant_per_second": {"r²SCAN+rVV10": [10.6, 12.2, "at once"], "rev-vdW-DF2": [11.5, 13.0, "at once"], "optB88-vdW": [6.9, 9.3, 10.8], "HSE06-D3(BJ)": [9.6, 11.4, 12.6], "ωB97M-V": [9.0, 10.9, 12.2], "spread": [4.6, 3.7, null]}}}, "other_reactions": [{"equation": "O–H* + Ru(cymene)(chd) → O–Ru(chd)(cymene·H)*", "doubts": ["Some of these results are doubtful; see the notes after them."], "notes_on_the_results": {"doubts": ["At 250 °C its product mostly falls back.", "Its saddle wasn't followed down to the reactants and the products."]}}]}}, "precursor_on_a_layer_with_one_molecule_missing": {"Ru(0001)": {"note": "These take the layer as given, though r²SCAN+rVV10 doesn't show it to stay at 150 or 250 or 350 °C.", "cell": "1.57 nm², with 142 atoms in the slab and its layer, 2×2 k-points and a cutoff of 510 eV", "not_searched": ["No further reaction was searched, since in the learned potential the precursor reacts freely with the face itself."], "whole_molecule": {"held_by": "bonding of its Ru to the face's Ru and bonding of its C to the face's Ru", "shortest_distances_Å": {"its C to the face's Ru": 2.23, "its Ru to the face's Ru": 2.35}, "height_of_its_Ru_above_the_undisturbed_layer's_highest_heavy_atom_Å": -2.7, "bader_charge_of_the_bound_molecule_e": -0.58, "binding_energy_eV": {"r²SCAN+rVV10": -2.11, "rev-vdW-DF2": -1.56, "optB88-vdW": -1.74, "spread": "0.55 eV (26%)"}, "vibrations": "estimated", "desorption": {"log10_prefactor_per_second_at_250_C": 20.2, "log10_rate_constant_per_second": {"r²SCAN+rVV10": [-4.8, 0.0, 3.2], "rev-vdW-DF2": [1.8, 5.4, 7.7], "optB88-vdW": [-0.4, 3.6, 6.2], "spread": [6.6, 5.4, 4.5]}}}, "fastest_reaction_by_r²SCAN+rVV10_at_250_C": {"equation": "Ru(cymene)(chd) → Ru(cymene)* + chd*", "doubts": ["Some of these results are doubtful; see the notes after them."], "sort": "scission of its Ru–chd bond", "lengths_at_its_top_Å": {"Ru–C, parting": 2.45}, "reaction_energy_eV": {"r²SCAN+rVV10": -1.83, "rev-vdW-DF2": -1.36, "optB88-vdW": -1.64, "spread": "0.47 eV (26%)"}, "vibrations": "estimated", "log10_prefactor_per_second_at_250_C": 13.6, "notes_on_the_results": {"doubts": ["By r²SCAN+rVV10 at 250 °C its product mostly falls back, so its rate rests on the assumed further step, and would be higher if that is quicker, as when its parts move apart on the metal or one of them desorbs.", "Its saddle wasn't followed down to the reactants and the products."]}}}, "SiOCH": "The cell holds one molecule, so this is the clean surface."}, "comparison": {"about": "These are calculated steps on ideal slabs, and no forecast of whether or where a film grows, even where the methods agree. A rule that we built on such steps called 22 of 50 published cases of selective deposition rightly (44%), where always saying “no selectivity” gets 25. What follows comes from the same states as the rates above. The precursor's uptake is how often an empty site gains it for at least a second. Where the bound molecule stays that long, every collision is assumed to count, less any that a calculated saddle before that state turns back. Otherwise it's the collisions times the chance of its likeliest reaction that leaves its central atom there. It has a range where a product can fall back or carry that atom off, or where the whole molecule, if it ignored its neighbours, would fill most sites but leaves within a second, as the further step that uses that state up takes a second or no time. Where r²SCAN+rVV10 has a by-product leave within that second, its calculated exit is the further step, and gives no range. By our own criterion the inhibitor stays where a lone molecule takes the layer's form within 100 s at 100 Pa, and then can't return to the gas within a second. A form that loses an H to a metal, or an acidic one to a bare metallic nitride's N or a metal's adsorbed O (whose hop to the metal is assumed), stays instead unless it's over 0.2 eV uphill in free energy, with that H adsorbed or gone as H₂ at 0.1 Pa, and always where we lack the H's energy. The layer is then taken to be complete, unless heat removes one of its molecules, or takes one over the top of a scission on a metal (other than a β hydrogen's), within a second, which may only thin it, and the precursor then has no rate. Nor has it where a form that wouldn't last crosses such a top, or loses one of two fragments other than H, sooner than it returns to the gas. Otherwise, where no form stays the surface is taken to be clean, though a few molecules may still break there, and where only another form does, whose layer wasn't calculated, the precursor has no rate. A layer is full by our own cut-off on what a further molecule gains, and a missing molecule's site is as it was before the inhibitor came. Further bonds, cross-links and reactions of a molecule's leftover ligands are left out, and only a few sorts of loss were searched. A form that has given off a by-product is assumed not to return, though on a hydroxylated oxide it might, by taking a neighbouring OH's proton.", "the_inhibitor's_fate": {"Ru(0001)": {"note": "These leave out a possible way of decomposing, which wasn't searched.", "r²SCAN+rVV10": ["thins or decomposes", "thins or decomposes", "thins or decomposes"], "rev-vdW-DF2": ["thins or decomposes", "thins or decomposes", "thins or decomposes"], "optB88-vdW": ["thins or decomposes", "thins or decomposes", "thins or decomposes"]}, "SiOCH": {"note": "These leave out its decomposition, which has no calculated rate.", "r²SCAN+rVV10": ["stays", "stays", "stays"], "rev-vdW-DF2": ["stays", "stays", "stays"], "optB88-vdW": ["stays", "stays", "stays"], "HSE06-D3(BJ)": ["stays", "stays", "stays"], "ωB97M-V": ["stays", "stays", "stays"]}}, "log10_of_the_precursor's_uptake_on_Ru(0001)_over_that_on_SiOCH": {"without the inhibitor": {"r²SCAN+rVV10": ["8.4 to 13.7", "8.2 to 15.0", "8.0 to 15.8"], "rev-vdW-DF2": ["9.8 to 16.1", "9.3 to 16.9", "9.0 to 17.4"], "optB88-vdW": ["5.0 to 10.7", "5.4 to 12.5", "5.7 to 13.7"], "spread": [5.4, 3.7]}}, "at_250_C": {"the inhibitor": "By r²SCAN+rVV10, on Ru(0001) the inhibitor thins or decomposes, and on SiOCH it stays. On Ru(0001) heat breaks up a better-held molecule of the layer in very roughly 10^-11 s (C₅H₁₄NSi* → CH₂* + C₄H₁₂NSi*, -0.7 eV), though its fragments may rejoin. What that leaves can differ from the calculated gap. On Ru(0001) H₂ removes a better-held molecule of the layer in about 10^-3 s (C₅H₁₄NSi* + H₂ → SiMe₃(NMe₂) + H*, +0.6 eV), which may only thin it, as it's crowded. What that leaves can differ from the calculated gap. On SiOCH one more molecule would still lower the free energy, by about 0.4 eV, so a real layer may be denser, and may block better. On SiOCH the layer that we call full hides only 20% of the face, not counting any groups of the face's own. On SiOCH no rate is given for the layer's loss by heat.", "without the inhibitor": "By r²SCAN+rVV10, on Ru(0001) the precursor binds by 3.4 eV and stays, and is assumed to be taken up at every collision, which is an upper limit, as any barrier on its way in is left out. On Ru(0001) its bound state already has a bond far longer than in the gas, and so is partly reacted. On SiOCH the precursor is taken up by reacting (O–H* + Ru(cymene)(chd) → O–Ru(cymene)(chd·H)*), at under 10^-10 s⁻¹, or at about 10^-4 s⁻¹ if that product, which can fall back, is used up at once. On SiOCH that reaction may have an easier way than the one that is given, so the rate may be too low. Its calculated uptake is at least tenfold faster on Ru(0001) by all 3 methods."}}, "run_times": {"about": "Measured hours of all the calculations that this pair draws on, most of which other records share. A card is a GPU.", "programs": ["dft", "dft", "PET-MAD-S 1.6.0", "simple-dftd3 1.7"], "r²SCAN+rVV10": {"core_hours": 2025.76, "card_hours": 0.55}, "rev-vdW-DF2": {"core_hours": 150.63}, "optB88-vdW": {"core_hours": 159.67}, "HSE06-D3(BJ)": {"core_hours": 0.36, "card_hours": 0.16}, "ωB97M-V": {"core_hours": 0.96, "card_hours": 0.33}, "searches, and other runs": {"core_hours": 700.97, "card_hours": 0.26}}}